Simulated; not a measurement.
{"material": "amorphous Si₅₀Sr₂₈Al₂₂ oxynitride with 23% N", "family": "silicate glasses and oxynitrides", "design": {"base": "Si", "second": "Al", "second_percent": 22, "third": "Sr", "third_percent": 28, "fourth": null, "fourth_percent": 0, "nitrogen": 23}, "nominal_atomic_percent": {"Al": 9.0, "N": 13.59, "O": 45.49, "Si": 20.46, "Sr": 11.46}, "method": "One cell of this glass, which learned potentials quenched from the melt and DFT then relaxed. One cell's values scatter about the glass's. Springs kept the hot anions from pairing. So fast a quench leaves more disorder than a real glass has, and the composition may really crystallise or unmix. VASP then calculated the cells in r²SCAN+rVV10 at one k-point, without spin. A cell counts as relaxed if no force is over 0.15 eV/Å. A learned potential proposes how the ions follow a strain or a field, and directions in which it slides are pinned. That can leave one cell's modulus a fifth too high. The moduli are Voigt's averages, an upper bound. Neighbours are counted within 1.32 times the cation's usual distance to its three nearest anions, and their means are over the cations. The mean bond length averages each kind of bond's median. The formation energy is from the elements' crystals and molecules, whose runs had their own cutoff and k-meshes, with no correction. The electrons' responses are plain r²SCAN's. The spectrum is of independent electrons on a finer mesh, with the empty bands raised by HSE06's shift. Tauc's line is fitted where α is 30,000 to 200,000 per cm, and no gap is given where it ends well below the cells' lowest transitions. The index is at 633 nm, from ε∞ in a finite field, with that spectrum's dispersion.", "check_against_measurements": {"summary": "Against measurements on dense films and bulk glasses of oxides and oxynitrides, this method's mean error, and its root-mean-square error in a change, were: density 1% low and 5% (45 cases); Young's modulus 18% low and 21% (29 cases); index 1% high and 3% (34 cases); dielectric constant κ 3% low and 37% (76 cases); Tauc gap 13% low and 23% (31 cases, and 1 with no value). Over amorphous materials of all sorts, they were 1% high and 2% for 50 bond lengths, and 1% high and 13% for 53 coordination numbers. No formation energy or thermal conductivity was compared.", "properties": {"density": {"bar": "met", "least_change_taken_as_resolved": "12%"}, "Young's modulus": {"bar": "missed, with an error in a change of 21% (23% among films), against a bar of 11% and 64% for predicting no change", "least_change_taken_as_resolved": "26%"}, "refractive index": {"bar": "missed, with an error in a change of 4.1% among films, against a bar of 3.5% and 19% for predicting no change", "least_change_taken_as_resolved": "7%"}, "dielectric constant κ": {"bar": "missed, with an error in a change of 37% (45% among films), against a bar of 15% and 90% for predicting no change", "least_change_taken_as_resolved": "45%"}, "Tauc gap": {"bar": "missed, with an error in a change of 23%, against a bar of 9% and 39% for predicting no change", "least_change_taken_as_resolved": "26%"}, "mean bond length": {"bar": "missed, with an error in a change of 2.7% among films, against a bar of 2% and 22% for predicting no change", "least_change_taken_as_resolved": "4%"}, "mean coordination number": {"bar": "missed, with an error in a change of 13% (15% among films), against a bar of 10% and 69% for predicting no change", "least_change_taken_as_resolved": "17%"}}}, "atoms_in_the_cell": {"Al": 9, "N": 13, "O": 45, "Si": 20, "Sr": 11}, "density_g_per_cm3": 3.269, "youngs_modulus_gpa": 78.448, "mean_coordination": 4.825, "mean_bond_length_angstrom": 2.074, "formation_energy_ev_per_atom": -2.712, "static_dielectric_constant": 8.853, "refractive_index": 1.695, "tauc_gap_ev": 5.472, "bulk_modulus_gpa": 67.277, "shear_modulus_gpa": 30.042, "electronic_dielectric_constant": 2.818, "hse06_gap_between_levels_at_gamma_ev": 4.303, "failures": [], "structure_from_the_learned_potential": {"cubic_cell_side_angstrom": 11.093, "positions_angstrom": {"Al": [[7.694, 7.617, 6.786], [9.105, 8.648, 8.939], [2.815, 6.095, 10.075], [1.733, 0.6, 10.309], [6.282, 6.578, 5.0], [9.967, 4.79, 9.18], [7.623, 3.548, 3.383], [8.775, 0.813, 4.27], [8.312, 10.086, 1.457]], "N": [[9.904, 9.026, 1.207], [9.832, 7.684, 3.649], [1.955, 7.185, 7.347], [8.858, 10.414, 3.205], [7.365, 8.457, 1.096], [8.889, 4.901, 3.772], [3.114, 3.83, 5.184], [0.149, 3.479, 4.494], [9.029, 6.193, 1.395], [6.307, 3.387, 10.294], [4.708, 1.563, 5.588], [6.706, 3.087, 7.306], [8.246, 4.529, 8.678]], "O": [[3.517, 0.521, 9.996], [9.164, 3.825, 6.226], [7.516, 7.942, 8.422], [5.329, 1.807, 1.358], [2.221, 6.38, 4.748], [9.235, 8.1, 6.272], [6.498, 3.421, 4.693], [1.448, 10.82, 0.763], [2.858, 6.264, 0.772], [2.066, 4.548, 9.6], [8.687, 2.188, 3.191], [7.375, 5.837, 6.311], [7.403, 1.012, 5.445], [10.392, 0.932, 5.187], [10.809, 8.658, 8.422], [0.605, 9.793, 3.016], [2.796, 2.507, 7.51], [4.597, 9.203, 10.059], [9.167, 7.471, 10.231], [7.1, 6.85, 3.4], [10.742, 4.362, 10.766], [5.413, 6.6, 1.407], [3.786, 5.19, 3.02], [10.818, 6.042, 8.375], [10.605, 5.917, 5.552], [0.805, 1.378, 2.928], [7.672, 0.154, 0.337], [4.173, 10.303, 7.676], [5.364, 8.887, 2.878], [0.597, 8.38, 5.411], [3.071, 11.086, 2.788], [3.176, 8.802, 5.582], [4.46, 4.157, 0.835], [6.351, 8.128, 5.826], [6.041, 0.223, 9.35], [8.65, 10.355, 9.098], [1.456, 2.312, 10.784], [11.03, 3.322, 8.606], [1.529, 7.307, 9.885], [0.829, 0.259, 8.907], [6.902, 3.914, 1.848], [1.924, 1.432, 5.313], [4.718, 6.051, 5.311], [8.175, 1.726, 9.272], [4.386, 6.031, 9.388]], "Si": [[7.597, 0.258, 9.82], [6.271, 2.198, 5.784], [4.125, 5.601, 1.509], [1.519, 11.051, 2.393], [10.012, 4.48, 4.96], [6.27, 7.79, 2.188], [7.834, 4.382, 6.999], [3.466, 5.31, 4.619], [7.277, 3.102, 9.012], [0.841, 3.548, 9.973], [3.271, 2.375, 5.99], [0.507, 1.857, 4.538], [10.329, 7.513, 5.269], [2.059, 7.678, 5.742], [8.924, 7.701, 0.705], [5.897, 3.206, 0.807], [0.694, 7.363, 8.462], [10.092, 9.278, 2.912], [4.549, 10.56, 9.208], [8.806, 6.4, 3.01]], "Sr": [[3.736, 2.426, 3.066], [1.175, 8.229, 0.903], [4.91, 10.559, 1.069], [4.006, 3.02, 9.432], [10.051, 1.156, 7.794], [1.387, 4.62, 6.912], [5.076, 10.144, 5.024], [4.47, 7.815, 7.757], [6.686, 6.236, 10.212], [10.315, 3.529, 1.93], [1.867, 10.518, 6.95]]}}, "structure_relaxed_by_dft": {"cubic_cell_side_angstrom": 11.069, "positions_angstrom": {"Al": [[7.652, 7.614, 6.776], [9.095, 8.608, 8.89], [2.807, 6.087, 10.044], [1.728, 0.626, 10.29], [6.27, 6.564, 4.968], [9.94, 4.81, 9.167], [7.593, 3.554, 3.38], [8.746, 0.818, 4.232], [8.298, 10.021, 1.419]], "N": [[9.914, 8.983, 1.2], [9.807, 7.686, 3.668], [1.981, 7.169, 7.34], [8.834, 10.398, 3.162], [7.374, 8.376, 1.057], [8.846, 4.905, 3.801], [3.112, 3.804, 5.207], [0.16, 3.497, 4.519], [9.084, 6.153, 1.412], [6.308, 3.364, 10.285], [4.682, 1.535, 5.607], [6.674, 3.083, 7.288], [8.22, 4.525, 8.666]], "O": [[3.508, 0.549, 9.977], [9.127, 3.799, 6.224], [7.471, 7.905, 8.422], [5.373, 1.792, 1.413], [2.187, 6.335, 4.741], [9.206, 8.108, 6.302], [6.44, 3.397, 4.663], [1.473, 10.827, 0.775], [2.841, 6.227, 0.766], [2.058, 4.554, 9.555], [8.675, 2.213, 3.177], [7.353, 5.829, 6.288], [7.384, 1.014, 5.42], [10.354, 0.933, 5.155], [10.81, 8.656, 8.387], [0.611, 9.803, 3.026], [2.754, 2.485, 7.527], [4.552, 9.199, 10.059], [9.177, 7.421, 10.182], [7.087, 6.839, 3.374], [10.722, 4.374, 10.743], [5.386, 6.553, 1.42], [3.721, 5.118, 2.999], [10.812, 6.036, 8.35], [10.558, 5.916, 5.577], [0.813, 1.412, 2.923], [7.619, 0.085, 0.293], [4.114, 10.26, 7.658], [5.349, 8.867, 2.829], [0.598, 8.368, 5.427], [3.079, 0.009, 2.814], [3.179, 8.758, 5.526], [4.44, 4.11, 0.823], [6.326, 8.112, 5.793], [6.01, 0.225, 9.27], [8.618, 10.312, 9.019], [1.459, 2.327, 10.765], [10.988, 3.325, 8.583], [1.534, 7.31, 9.875], [0.811, 0.273, 8.897], [6.874, 3.961, 1.854], [1.905, 1.417, 5.319], [4.704, 6.035, 5.245], [8.157, 1.706, 9.242], [4.392, 6.012, 9.38]], "Si": [[7.565, 0.231, 9.754], [6.239, 2.183, 5.777], [4.101, 5.55, 1.502], [1.525, 11.059, 2.406], [9.978, 4.478, 4.976], [6.263, 7.761, 2.151], [7.801, 4.376, 6.993], [3.44, 5.272, 4.606], [7.263, 3.087, 8.991], [0.835, 3.551, 9.942], [3.246, 2.345, 6.011], [0.501, 1.869, 4.535], [10.296, 7.513, 5.285], [2.061, 7.644, 5.728], [8.959, 7.647, 0.688], [5.902, 3.192, 0.818], [0.712, 7.355, 8.446], [10.075, 9.267, 2.902], [4.511, 10.548, 9.18], [8.802, 6.394, 3.017]], "Sr": [[3.786, 2.418, 3.111], [1.258, 8.268, 0.911], [4.878, 10.552, 1.063], [4.007, 3.037, 9.402], [10.025, 1.167, 7.746], [1.377, 4.611, 6.904], [5.041, 10.119, 4.983], [4.485, 7.804, 7.745], [6.684, 6.207, 10.211], [10.303, 3.612, 1.935], [1.81, 10.438, 6.942]]}}, "run_times": ["melt and quench on the learned potential PET-MAD-S 1.6 (with VASP's single points, to correct its pressure), 6 runs (98 to 100 atoms): 6,615 to 7,446 s each on 4 vCPUs (AMD EPYC).", "r²SCAN+rVV10 relaxation in VASP, 6 runs (98 to 100 atoms): 371 to 1,122 s each on 16 vCPUs (AMD EPYC, Intel Xeon).", "r²SCAN response to a field in VASP, 4 runs (98 to 100 atoms): 1,337 to 1,668 s each on 16 vCPUs (AMD EPYC).", "r²SCAN+rVV10 force constants in VASP, 4 runs (98 to 100 atoms): 416 to 1,043 s each on 16 vCPUs (AMD EPYC, Intel Xeon).", "r²SCAN+rVV10 elastic constants in VASP, 6 runs (98 to 100 atoms): 878 to 1,332 s each on 16 vCPUs (AMD EPYC, Intel Xeon).", "HSE06 levels in VASP, 4 runs (98 to 100 atoms): 133 to 202 s each on 16 vCPUs (AMD EPYC, Intel Xeon).", "r²SCAN optical spectrum in VASP, 4 runs (98 to 100 atoms): 467 to 798 s each on 16 vCPUs (AMD EPYC)."]}